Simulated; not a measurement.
{"material": "amorphous SiO₂/largely crystalline HfO₂ with an oxide layer of Mo, at 10.9×10¹⁴ cations/cm²", "family": "thinner and thicker dipole layers between amorphous silica and largely crystalline hafnia", "design": {"dopant": "Mo", "codopant": null, "share": 50, "cations": 12}, "added_cations_1e14_per_cm2": {"Mo": 10.88}, "method": "Learned potentials made this structure. NEP89 quenched the two films, and PET-MAD relaxed them, and then, with every mass set to 25 u, melted the middle of the stack at 5000 K, held it at 3200 K for 4.5 ps, cooled it to 1400 K in 9 ps and then to 100 K, and relaxed it. r²SCAN at 500 eV (PAW, Γ point, dipole correction) then relaxed it for up to 12 steps, towards 0.12 eV/Å. Atoms tagged 0 stayed where the potentials put them, and those tagged 2 moved as one body. The undoped stacks' and crystalline oxides' values were calculated beforehand in the DFT code, with the same PAW files. A threshold shift is the vacuum step of a blank, which is the same stack with a layer of HfO₂, less this stack's. The blank's layer has as many cations as this one. What HSE06 adds to the blank is taken from a blank with eight. No cell was tested for whether bonds still join the silica to the hafnia.", "check_against_measurements": "At this dose the method failed its check. With La, Al and Y, mean shifts from the blank were 0.37 V off, where predicting no shift gives 0.29, though the three came out in the measured order. From the stack with no layer, which wasn't the check's zero, they were 0.20 V off. The measured values were interpolated or scaled from other doses, and the other elements and quantities are unchecked at this one. No measured shift was compared for Mo.", "limits": "There is no silicon channel, gate metal or fixed charge, and the layer was put at the interface by hand. The potentials have no explicit long-range electrostatics. PET-MAD's energies favour large dipoles more than r²SCAN's do, so it probably exaggerates differences between layers. The slab's free faces can set its gap. The melt's height is fixed by an assumed volume for each oxide, which the added thickness mostly repeats.", "note": "This is one small glass. Its step scatters from glass to glass by 0.6 to 1.2 V, depending on the layer, so only the mean of many is a prediction. A state's shares are as the DFT code divides it among the atoms, and another division would give other shares.", "zero_of_the_shifts": "The blank only adds HfO₂ to HfO₂, which should shift nothing, yet its vacuum step lies 0.41 ± 0.05 V from that of the stack with no layer, for an unknown cause. So the zero of these shifts is unsure by about that much, and those from the blank were mostly more negative than the measured ones.", "threshold_shift_of_all_cells_V": {"mean": -0.455, "standard_error": 0.092, "cells": 126, "mean_from_the_stack_with_no_layer": -0.041}, "r2SCAN": {"vacuum_step_hafnia_less_silica_eV": -0.821, "slab_gap_eV": 1.532, "highest_filled_state_shares": {"Si": 0.0, "O": 0.95, "Hf": 0.05, "Mo": 0.0}, "lowest_empty_state_shares": {"Si": 0.01, "O": 0.38, "Hf": 0.0, "Mo": 0.61}, "threshold_shift_V": -0.442, "largest_force_left_eV_per_angstrom": 0.101, "dopants": {"Mo": {"effective_coordination_number": 4.03, "oxygen_bond_angstrom": 1.798, "share_of_its_oxygens_on_Si": 0.14, "share_of_its_oxygens_on_Hf": 0.25}}, "Si_O_Si_bridges": 45, "oxygens_on_one_Si": 6, "O_O_bonds": 0}, "structure_from_the_learned_potentials": {"cell_angstrom": [10.5, 10.5, 33.0], "elements": "Si Si O O Si O Si O Si Si O O O O O O Si O O Si O O Si O O O O O Si O O O O Si O O Si Si O O Si O Si Si O O Si Si O O O O O O Si O O O O O O O Si O O Si O Si Si O O Si O O O Hf Hf O Hf Hf O Hf Hf O O O O O O Hf O O O O O O O O O Hf Hf O O O Hf Hf O O O Hf O O O O Hf O Hf O O Hf Hf O Hf Hf Hf Hf O O O O O Hf O Hf O O O O O Hf O O O Hf O O O O O O O O O O O Mo O O Mo O O O O Mo Mo O O Mo Mo Mo O O O O O O O Mo Mo O O O O O O O O Mo O Mo O Mo", "tags": "101011110001111000100001101100000001100111100011101010011100011000010001112212221112122122111221222121121112122221211122121121211122221121211122111111111111111111111111111111111111111111111111", "positions_angstrom": [[1.914, 4.508, 13.258], [3.743, 7.962, 6.19], [9.909, 10.162, 12.56], [6.683, 7.696, 8.085], [9.14, 8.816, 12.154], [1.26, 7.746, 9.574], [6.1, 9.509, 11.887], [2.734, 5.629, 9.271], [7.82, 4.75, 7.243], [2.595, 2.684, 7.519], [5.491, 1.182, 6.356], [3.156, 1.184, 13.083], [2.472, 5.947, 13.746], [5.618, 0.28, 12.76], [6.13, 9.865, 10.31], [7.615, 5.301, 8.761], [2.109, 6.927, 8.499], [10.08, 1.79, 8.356], [6.333, 6.692, 10.566], [6.416, 6.373, 8.969], [4.412, 10.348, 8.318], [3.906, 3.559, 7.838], [4.159, 0.345, 6.782], [8.991, 2.225, 12.334], [5.107, 8.251, 12.161], [9.396, 4.462, 7.08], [5.056, 2.887, 12.54], [4.305, 1.145, 10.675], [6.806, 7.455, 6.473], [1.114, 6.364, 7.367], [6.284, 1.548, 8.853], [2.072, 2.208, 8.956], [2.573, 7.153, 5.338], [4.028, 4.717, 8.959], [5.128, 5.672, 8.306], [8.08, 7.646, 15.474], [10.488, 8.724, 9.359], [6.64, 1.864, 7.287], [7.368, 5.939, 6.218], [9.546, 7.554, 13.094], [2.138, 1.785, 14.187], [2.731, 4.046, 11.944], [10.271, 1.199, 12.348], [9.496, 8.738, 6.545], [3.752, 9.564, 5.89], [1.523, 3.654, 6.846], [4.529, 1.374, 12.278], [0.755, 1.309, 9.375], [4.68, 4.036, 10.247], [0.493, 5.216, 5.15], [6.671, 6.751, 13.5], [6.892, 3.44, 7.01], [2.666, 6.131, 16.734], [9.544, 8.254, 8.106], [1.056, 6.641, 5.775], [9.512, 8.53, 10.622], [0.707, 10.18, 9.208], [0.542, 1.523, 10.961], [3.296, 7.754, 7.754], [2.926, 1.389, 6.629], [8.011, 1.134, 6.89], [0.648, 1.6, 13.616], [4.338, 4.132, 11.801], [10.473, 7.84, 5.593], [5.292, 7.533, 5.857], [9.605, 1.288, 6.862], [10.063, 10.273, 6.48], [5.267, 0.491, 9.532], [0.107, 3.94, 6.142], [7.954, 8.522, 6.003], [10.096, 2.412, 5.753], [5.784, 6.769, 12.097], [5.772, 2.33, 24.144], [4.11, 1.879, 19.488], [1.876, 4.1, 26.033], [8.595, 0.599, 27.415], [6.977, 2.429, 22.449], [4.594, 7.604, 25.84], [3.349, 0.601, 27.424], [6.01, 2.35, 26.314], [1.394, 9.141, 20.458], [10.056, 8.272, 20.344], [1.672, 2.461, 22.534], [9.846, 4.103, 25.829], [10.259, 6.351, 19.408], [9.845, 0.602, 25.833], [4.645, 2.354, 27.791], [5.675, 9.448, 23.93], [4.594, 0.605, 25.837], [0.762, 5.851, 26.315], [8.533, 2.075, 17.734], [8.124, 4.129, 22.187], [3.201, 2.405, 24.006], [9.844, 7.602, 25.83], [1.875, 7.603, 26.035], [6.539, 9.524, 20.923], [9.893, 2.354, 27.789], [7.453, 9.352, 27.839], [7.452, 5.847, 27.844], [1.614, 9.599, 22.515], [6.01, 9.351, 26.317], [1.322, 2.234, 20.345], [6.189, 8.034, 17.019], [2.202, 2.351, 27.85], [9.641, 7.555, 23.587], [9.366, 0.356, 23.702], [9.42, 5.855, 16.84], [2.203, 9.352, 27.849], [8.252, 9.036, 24.032], [3.347, 7.601, 27.426], [7.124, 0.601, 26.023], [4.595, 4.108, 25.839], [1.874, 0.601, 26.036], [0.446, 9.232, 24.203], [0.762, 2.351, 26.318], [8.471, 5.878, 23.963], [6.938, 5.74, 22.645], [5.947, 2.916, 17.675], [9.894, 9.347, 27.789], [8.598, 7.597, 27.416], [9.601, 4.064, 23.705], [7.451, 2.348, 27.838], [4.237, 0.708, 23.716], [4.109, 7.666, 23.752], [0.761, 9.35, 26.318], [1.713, 5.773, 22.544], [7.125, 4.101, 26.024], [3.21, 5.853, 24.008], [0.436, 3.89, 17.973], [5.667, 4.139, 22.21], [7.121, 7.599, 26.031], [3.347, 4.101, 27.426], [9.893, 5.848, 27.786], [8.598, 4.098, 27.414], [0.519, 5.911, 24.178], [2.806, 0.683, 22.216], [4.644, 5.852, 27.801], [0.588, 2.617, 24.255], [2.201, 5.852, 27.846], [4.313, 4.122, 23.712], [7.755, 4.777, 18.595], [0.413, 4.134, 22.204], [4.646, 9.354, 27.795], [6.007, 5.849, 26.322], [8.558, 2.281, 23.801], [8.873, 5.078, 14.405], [9.784, 9.214, 22.045], [8.0, 7.466, 21.989], [3.332, 7.37, 18.951], [3.276, 9.906, 17.643], [5.254, 1.162, 21.929], [6.111, 0.059, 18.569], [10.464, 9.948, 15.686], [0.354, 4.622, 12.837], [3.149, 9.469, 24.007], [2.6, 6.999, 15.312], [6.821, 2.083, 20.241], [2.917, 4.151, 22.167], [6.947, 9.002, 22.514], [0.362, 0.829, 22.494], [7.574, 9.08, 12.344], [2.266, 3.396, 14.399], [0.605, 6.78, 15.215], [7.218, 9.273, 17.886], [6.241, 6.931, 15.338], [0.797, 1.125, 17.724], [8.417, 8.547, 19.024], [9.41, 6.641, 14.735], [5.129, 0.733, 20.124], [2.718, 8.932, 19.006], [2.606, 7.665, 22.348], [9.827, 4.057, 10.248], [5.747, 5.754, 24.242], [1.025, 8.905, 18.023], [5.605, 7.494, 22.385], [6.265, 5.391, 15.945], [2.258, 8.715, 15.534], [1.307, 10.271, 16.626], [9.678, 5.048, 18.353], [8.053, 10.091, 16.705], [4.492, 7.319, 15.035], [0.134, 6.939, 21.835], [2.322, 0.954, 15.547], [7.895, 4.883, 11.912], [9.726, 0.555, 19.817], [4.019, 9.777, 20.189], [9.354, 3.348, 19.792], [10.472, 1.998, 19.267], [7.615, 0.391, 22.607], [9.343, 4.015, 11.853], [4.784, 5.555, 12.374], [7.334, 2.956, 18.627]]}, "structure_after_r2SCAN": {"cell_angstrom": [10.5, 10.5, 33.0], "elements": "Si Si O O Si O Si O Si Si O O O O O O Si O O Si O O Si O O O O O Si O O O O Si O O Si Si O O Si O Si Si O O Si Si O O O O O O Si O O O O O O O Si O O Si O Si Si O O Si O O O Hf Hf O Hf Hf O Hf Hf O O O O O O Hf O O O O O O O O O Hf Hf O O O Hf Hf O O O Hf O O O O Hf O Hf O O Hf Hf O Hf Hf Hf Hf O O O O O Hf O Hf O O O O O Hf O O O Hf O O O O O O O O O O O Mo O O Mo O O O O Mo Mo O O Mo Mo Mo O O O O O O O Mo Mo O O O O O O O O Mo O Mo O Mo", "tags": "101011110001111000100001101100000001100111100011101010011100011000010001112212221112122122111221222121121112122221211122121121211122221121211122111111111111111111111111111111111111111111111111", "positions_angstrom": [[2.082, 4.685, 13.435], [3.743, 7.962, 6.19], [9.514, 10.537, 12.526], [6.683, 7.696, 8.085], [9.108, 9.016, 12.2], [1.255, 7.747, 9.57], [6.052, 9.495, 11.858], [2.738, 5.632, 9.27], [7.82, 4.75, 7.243], [2.595, 2.684, 7.519], [5.491, 1.182, 6.356], [3.161, 1.232, 13.162], [2.745, 6.053, 13.982], [5.593, 0.255, 12.762], [6.113, 9.88, 10.294], [7.615, 5.301, 8.761], [2.109, 6.927, 8.499], [10.08, 1.79, 8.356], [6.317, 6.704, 10.555], [6.416, 6.373, 8.969], [4.412, 10.348, 8.318], [3.906, 3.559, 7.838], [4.159, 0.345, 6.782], [9.112, 2.691, 12.243], [5.029, 8.253, 12.103], [9.396, 4.462, 7.08], [5.079, 2.865, 12.529], [4.279, 1.133, 10.694], [6.806, 7.455, 6.473], [1.114, 6.364, 7.367], [6.284, 1.548, 8.853], [2.072, 2.208, 8.956], [2.573, 7.153, 5.338], [4.028, 4.717, 8.959], [5.128, 5.672, 8.306], [7.998, 8.101, 15.39], [10.498, 8.747, 9.368], [6.64, 1.864, 7.287], [7.368, 5.939, 6.218], [9.674, 7.969, 13.306], [2.11, 1.877, 14.219], [2.783, 4.163, 12.069], [10.195, 1.461, 12.31], [9.496, 8.738, 6.545], [3.752, 9.564, 5.89], [1.523, 3.654, 6.846], [4.51, 1.366, 12.301], [0.761, 1.309, 9.361], [4.646, 4.015, 10.251], [0.493, 5.216, 5.15], [6.586, 6.858, 13.54], [6.892, 3.44, 7.01], [2.81, 6.476, 16.915], [9.544, 8.254, 8.106], [1.056, 6.641, 5.775], [9.611, 8.665, 10.71], [0.739, 10.187, 9.168], [0.522, 1.558, 10.928], [3.296, 7.754, 7.754], [2.926, 1.389, 6.629], [8.011, 1.134, 6.89], [0.649, 1.727, 13.562], [4.374, 4.129, 11.817], [10.473, 7.84, 5.593], [5.292, 7.533, 5.857], [9.605, 1.288, 6.862], [10.063, 10.273, 6.48], [5.248, 0.508, 9.535], [0.107, 3.94, 6.142], [7.954, 8.522, 6.003], [10.096, 2.412, 5.753], [5.785, 6.807, 12.087], [5.42, 2.839, 24.302], [3.925, 2.303, 19.535], [1.524, 4.618, 26.212], [8.243, 1.117, 27.594], [6.654, 2.96, 22.616], [4.242, 8.123, 26.018], [2.996, 1.12, 27.603], [5.657, 2.869, 26.493], [1.102, 9.574, 20.588], [9.775, 8.662, 20.562], [1.338, 2.953, 22.707], [9.494, 4.622, 26.008], [10.152, 6.741, 19.542], [9.493, 1.12, 26.012], [4.292, 2.873, 27.97], [5.367, 9.998, 24.106], [4.242, 1.123, 26.016], [0.41, 6.37, 26.494], [8.174, 2.55, 17.815], [7.8, 4.663, 22.348], [2.846, 2.911, 24.181], [9.491, 8.121, 26.009], [1.523, 8.121, 26.214], [6.26, 10.039, 21.107], [9.541, 2.872, 27.968], [7.101, 9.87, 28.018], [7.1, 6.365, 28.023], [1.297, 10.103, 22.674], [5.657, 9.87, 26.496], [1.062, 2.706, 20.416], [6.163, 8.424, 17.133], [1.85, 2.87, 28.029], [9.321, 8.067, 23.788], [9.082, 0.935, 23.885], [9.363, 6.518, 16.937], [1.851, 9.87, 28.028], [7.959, 9.588, 24.195], [2.995, 8.12, 27.605], [6.772, 1.119, 26.202], [4.242, 4.627, 26.018], [1.522, 1.12, 26.215], [0.131, 9.774, 24.377], [0.41, 2.869, 26.497], [8.121, 6.406, 24.151], [6.599, 6.282, 22.834], [5.669, 3.567, 17.918], [9.542, 9.866, 27.968], [8.246, 8.116, 27.595], [9.256, 4.588, 23.881], [7.099, 2.867, 28.017], [3.905, 1.228, 23.886], [3.771, 8.161, 23.936], [0.409, 9.869, 26.497], [1.386, 6.253, 22.728], [6.773, 4.62, 26.203], [2.863, 6.351, 24.188], [0.189, 4.327, 17.986], [5.343, 4.659, 22.392], [6.769, 8.118, 26.21], [2.995, 4.619, 27.604], [9.541, 6.367, 27.965], [8.245, 4.617, 27.593], [0.179, 6.414, 24.356], [2.481, 1.189, 22.381], [4.292, 6.37, 27.98], [0.209, 3.056, 24.417], [1.849, 6.37, 28.024], [3.98, 4.624, 23.888], [7.631, 5.328, 18.624], [0.083, 4.608, 22.389], [4.294, 9.872, 27.974], [5.655, 6.367, 26.501], [8.196, 2.826, 23.99], [8.912, 5.513, 14.488], [9.563, 9.671, 22.206], [7.675, 8.02, 22.192], [3.1, 7.806, 19.232], [3.036, 10.253, 17.803], [4.938, 1.671, 22.056], [5.89, 0.466, 18.736], [10.319, 10.191, 15.737], [0.527, 4.918, 13.022], [2.832, 9.976, 24.163], [2.709, 7.282, 15.46], [6.578, 2.598, 20.386], [2.591, 4.647, 22.335], [6.64, 9.553, 22.726], [0.02, 1.344, 22.588], [7.504, 8.977, 12.281], [2.305, 3.471, 14.493], [0.744, 6.823, 15.206], [7.04, 9.654, 18.087], [6.31, 7.287, 15.33], [0.532, 1.525, 17.737], [8.136, 8.877, 19.296], [9.51, 7.003, 14.945], [4.926, 1.19, 20.261], [2.501, 9.373, 19.231], [2.248, 8.156, 22.532], [10.343, 4.437, 10.263], [5.388, 6.278, 24.412], [0.799, 9.303, 18.152], [5.28, 8.037, 22.582], [6.348, 5.807, 16.085], [2.134, 8.911, 15.734], [1.079, 10.582, 16.765], [9.507, 5.544, 18.429], [8.014, 10.449, 16.998], [4.553, 7.786, 15.147], [-0.257, 7.33, 22.012], [2.201, 1.092, 15.616], [8.393, 5.532, 11.795], [9.472, 1.064, 19.864], [3.728, 10.284, 20.399], [9.139, 3.842, 19.843], [10.252, 2.473, 19.303], [7.337, 0.918, 22.777], [9.68, 4.437, 11.81], [4.914, 5.511, 12.385], [7.106, 3.494, 18.782]]}, "run_times": ["melt and quench of 2 cells with the learned potential PET-MAD, 64 runs (192 atoms): 2,609 to 7,186 s each on 4 vCPUs (AMD EPYC, Intel Xeon).", "r²SCAN relaxation, 127 runs (192 atoms): 134 to 1,825 s each on 16 vCPUs (AMD EPYC, Intel Xeon).", "HSE06 single point, 4 runs (192 atoms): 673 to 874 s each on 16 vCPUs (AMD EPYC)."]}